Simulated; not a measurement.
{"formula": "Fr3Bi2Cl9", "space_group": "P-3m1", "property": "refractive index and optical absorption", "method": {"name": "r²SCAN+rVV10 by independent particles, moved to HSE06's gap, without excitons, local fields, phonons or spin–orbit coupling", "program": "dft", "known_error": "In our tests on 54 crystals with direct gaps over 1.2 eV, it missed the refractive index measured below the gap by 3% on average, while Abbe numbers were about a quarter too high, and absorption near the edge was often only half the measured."}, "notes": ["If p, d or f levels of Bi form a band edge, spin–orbit coupling mixes them, which can shrink the spread between polarisations.", "The onsets share the error of HSE06's gap. In our tests on 56 compounds of Tl, Pb or Bi, HSE06 without spin–orbit coupling missed the measured gap by 0.5 eV on average, and was usually too wide.", "The remaining notes are on the crystal's structure and ground state.", "Nearly all the compounds of Fr from which the hull is built are copies of like elements' compounds, so a missing competing phase is likelier than usual.", "Without spin–orbit coupling, the gap in r²SCAN+rVV10 of a compound of Pb, Bi or Po can be far wider than the real one, as it is in PbTe and Bi₂Te₃.", "With spin–orbit coupling a gap in r²SCAN+rVV10 is usually too narrow, so it needn't be nearer the real one than the gap without."], "caution": "Some of these results are doubtful; see the notes after them.", "structure": {"cell": {"a": 7.61, "c": 9.426}, "sites": [["Fr", "1a", 0, 0, 0], ["Fr", "2d", "1/3", "2/3", 0.3376], ["Bi", "2d", "1/3", "2/3", 0.8102], ["Cl", "3e", 0.5, 0, 0], ["Cl", "6i", 0.1677, 0.8323, 0.663]], "relaxed_in": "r²SCAN+rVV10", "starting_structure": "a guess, made by putting other elements into another crystal's structure, with its cell estimated from like compounds, by learned potentials and a fit to DFT's volumes"}, "values": {"refractive_index_at_long_wavelengths": 1.92, "electronic_permittivity": 3.71, "refractive_index_at_589_nm": 1.99, "refractive_index_at_589_nm_by_polarisation": {"across c": 1.99, "along c": 2.0}, "birefringence_at_long_wavelengths": 0.001, "birefringence_at_589_nm": 0.002, "abbe_number": 18, "onset_of_direct_absorption_at_1_per_μm_eV": 3.9, "onset_above_band_gap_eV": 0.03, "onset_of_direct_absorption_at_10_per_μm_eV": 4.2, "direct_absorption_at_589_nm_per_μm": 0, "efficiency_of_an_ideal_solar_cell_0.5_μm_thick_by_direct_absorption_percent": 0.1}, "ground_state": {"method": "r²SCAN+rVV10", "program": "dft", "energy_above_hull_meV_per_atom": 0, "magnetic_order": "none"}, "notes_on_the_results": {"notes": ["Every transition is moved up by 0.46 eV, which makes the least direct gap 3.87 eV, as in HSE06. That is also its band gap.", "The transition across r²SCAN+rVV10's least direct gap, at Γ, is allowed: its Kane energy 2|p|²/m is 2.27 eV, as a mean over polarisations (0.00 across c and 6.8 along c).", "Some polarisation reaches 1 per μm at 3.87 eV, and at 4.11 eV all of them do, a spread of 0.25 eV. By axis, it is first reached at 4.11 eV across c and 3.87 eV along c.", "Up to 11 eV, the mean ε₂, smoothed by 0.1 eV, has peaks of 4.3 at 4.6 eV, 3.6 at 5.4 eV, 5.4 at 6.2 eV and 4.1 at 9.7 eV.", "Spin–orbit coupling, which is left out, narrows the least direct gap by 0.98 eV, and may move the onsets by as much. A solar cell's efficiency could be far from this one."]}, "run_times": {"this_property": ["HSE06 single point with band energies (14 atoms, 18 k-points, bands at 2 k-points): 32 s on 32 vCPUs (Intel Xeon).", "r²SCAN+rVV10 single point with independent-particle optics, 2 runs (14 atoms, 36 k-points): 54 s (1 k-point for the optics, 33 empty bands) and 7.3 min (82 empty bands, k·p interpolation between the k-points) on 4 vCPUs (AMD EPYC).", "Together these used 50 vCPU-minutes."]}}